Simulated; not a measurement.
{"formula": "LaRhIrSnP", "space_group": "P4/nmm", "property": "Mössbauer parameters", "of": {"nucleus": "119Sn"}, "method": {"name": "r²SCAN", "program": "dft", "known_error": "In our tests its isomer shifts missed 27 measured ones by 0.12 mm/s on average, and its splittings were typically a quarter off, and too large for tin(II)."}, "notes": ["The parameters are for atoms at rest. Velocities are for the γ ray of 23.87 keV. The splitting has the sign of eQVzz, for the excited level's tabulated quadrupole moment Q of −132 mb (Stone, IAEA, INDC(NDS)-0833, 2021).", "The isomer shift is against CaSnO₃ or SnO₂, from the density at the nucleus by a straight line that is fitted to the measured shifts of 27 sites. How well it ranks similar crystals hasn't been tested.", "Spin–orbit coupling is left out, which can move the gradients at and beside Ir and Sn. In our tests it moved some heavy elements' by next to nothing, and Bi's in Bi₂Se₃ by over half."], "values": {"sites": {"Sn": {"isomer_shift_mm_per_s": 1.72, "quadrupole_splitting_mm_per_s": 0.99, "Vzz_1e21_V_per_m2": -11.9, "asymmetry": 0, "Vzz_axis": "along c"}}}, "structure": {"origin_choice": 2, "cell": {"a": 4.138, "c": 11.008}, "sites": [["La", "2c", 0.25, 0.25, 0.2344], ["Rh", "2c", 0.25, 0.25, 0.6702], ["Ir", "2a", 0.75, 0.25, 0], ["Sn", "2b", 0.75, 0.25, 0.5], ["P", "2c", 0.25, 0.25, 0.8781]], "relaxed_in": "r²SCAN", "starting_structure": "a calculated one from the Open Quantum Materials Database"}, "ground_state": {"method": "r²SCAN", "program": "dft", "energy_above_hull_meV_per_atom": 40, "magnetic_order": "none"}, "notes_on_the_results": {"notes": ["By Löwdin's projections, Sn's valence shell holds 1.30 s and 2.78 p electrons, of which the p orbital along the axis of Vzz holds 1.05 electrons, and the two across it 0.87 each on average. These counts move charge from anions to cations, so they compare only between sites with like neighbours, and to about 0.03 electron. In our tests an imbalance of under 0.2 electron followed the gradient poorly. In a few test crystals an s electron was worth about +3.6 mm/s of shift, and a p electron −0.4."]}, "run_times": {"this_property": ["r²SCAN single point with electric field gradients (10 atoms, 2,000 k-points): 9 s on 16 vCPUs (AMD EPYC).", "r²SCAN single point with electric field gradients (10 atoms, 968 k-points): 46 s on 4 vCPUs (Intel Xeon).", "r²SCAN single point (10 atoms, 432 k-points): 32 s on 4 vCPUs (Intel Xeon).", "Together these used 7.6 vCPU-minutes."]}}